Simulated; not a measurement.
{"material": "amorphous Zr₆₃Al₃₇ oxide", "nominal_atomic_percent": {"Al": 13.14, "O": 64.48, "Zr": 22.38}, "how_its_cells_were_made": "The learned potential PET-MAD-S 1.6 cooled 6 melts of about 101 atoms (starting temperature 3300 to 4000 K) at 72 to 88 K/ps, with its pressure corrected to DFT's, to 45% of their starting temperature, and then to 300 K in a few ps. VASP, in r²SCAN+rVV10 without spin, then relaxed each glass's atoms and volume at 0 K. Springs kept the hot anions from pairing. So fast a quench leaves more disorder than a real glass has, and the composition may really crystallise or unmix.", "cell": "Number 4 of 6. One cell's values scatter about the glass's.", "atoms_in_the_cell": {"Al": 12, "O": 62, "Zr": 22}, "structure": {"method": "A learned potential's quench, last relaxed in r²SCAN+rVV10 by our DFT code.", "cubic_cell_side_angstrom": 10.607, "positions_angstrom": {"Al": [[9.21, 6.44, 8.96], [10.0, 7.48, 6.19], [0.72, 5.3, 4.84], [10.6, 8.12, 3.35], [8.98, 6.43, 1.27], [3.43, 4.53, 9.94], [0.19, 4.01, 0.32], [4.96, 8.01, 3.85], [7.69, 8.63, 2.95], [6.49, 10.3, 8.3], [1.89, 3.19, 3.06], [6.66, 5.66, 3.98]], "O": [[5.45, 5.01, 2.81], [7.93, 4.54, 3.54], [7.77, 10.01, 4.02], [3.71, 6.79, 4.37], [7.04, 3.22, 9.33], [5.52, 8.66, 5.41], [1.69, 0.48, 9.82], [2.79, 5.79, 8.81], [0.05, 6.91, 4.65], [6.58, 2.08, 4.28], [4.44, 7.55, 2.11], [4.76, 3.78, 7.16], [1.29, 7.85, 2.17], [7.7, 8.85, 8.46], [10.33, 5.24, 9.63], [5.2, 5.01, 9.77], [5.35, 7.68, 10.34], [9.39, 2.91, 10.53], [7.13, 10.58, 6.55], [9.79, 10.23, 1.3], [5.07, 9.72, 3.13], [6.62, 7.32, 3.47], [7.64, 6.16, 8.18], [10.51, 3.25, 7.86], [1.81, 5.72, 6.16], [9.93, 4.99, 1.55], [3.39, 5.4, 0.95], [2.33, 8.62, 7.97], [9.0, 2.3, 2.76], [3.38, 2.72, 2.26], [8.99, 7.41, 10.42], [4.93, 6.49, 7.47], [1.28, 2.01, 4.19], [3.07, 8.79, 0.07], [9.97, 0.83, 7.35], [7.47, 5.54, 1.03], [1.74, 3.74, 10.04], [3.9, 3.89, 4.63], [10.59, 9.06, 6.55], [2.27, 3.42, 6.92], [1.66, 4.92, 3.4], [1.65, 0.32, 1.87], [7.86, 3.26, 6.87], [5.34, 1.14, 8.22], [6.28, 5.55, 5.68], [0.89, 2.8, 1.61], [9.55, 1.38, 4.99], [10.42, 9.72, 3.99], [2.05, 0.87, 6.98], [6.15, 10.3, 10.17], [7.13, 8.99, 1.35], [4.25, 0.73, 0.76], [9.12, 7.62, 2.57], [10.47, 9.3, 9.58], [10.27, 3.99, 5.27], [4.37, 1.18, 5.39], [8.36, 8.0, 5.84], [5.23, 9.0, 7.96], [8.03, 0.68, 9.24], [10.26, 6.45, 7.53], [3.94, 2.76, 9.82], [6.32, 2.7, 1.4]], "Zr": [[8.36, 3.05, 4.84], [1.17, 9.52, 0.56], [5.52, 6.05, 0.84], [8.18, 3.57, 1.48], [2.48, 1.83, 0.48], [9.01, 10.14, 5.79], [0.65, 2.18, 6.21], [1.09, 4.92, 8.05], [6.41, 4.58, 7.92], [3.84, 1.94, 7.09], [5.69, 1.75, 10.21], [5.91, 0.03, 4.83], [0.99, 10.05, 8.04], [2.77, 6.47, 2.53], [6.59, 7.73, 6.98], [4.94, 9.39, 0.99], [8.39, 9.48, 10.35], [3.82, 5.29, 6.01], [8.81, 2.36, 8.57], [10.47, 0.88, 2.89], [3.86, 7.76, 8.82], [5.08, 3.07, 3.25]]}}, "density": {"method": "The volume that VASP's r²SCAN+rVV10 gave after the learned potential's quench.", "known_error": "It was 4% from the measured density (root mean square) in 45 oxide glasses and dense films.", "g_per_cm3": 4.62}, "thermal_conductivity": {"method": "Calculated by the harmonic theory of Allen and Feldman, in r²SCAN+rVV10 without spin, by our plane-wave PAW DFT code. That relaxed the cell's atoms again at its volume, to 0.003 eV/Å, and found its force constants by perturbation theory, at 500 eV and Γ. They were interpolated to 4×4×4 wavevectors, with the long-ranged forces of the Born charges. A mode's diffusivity sums its couplings to the others by the heat flux, and we gave that sum's delta function a Gaussian's standard deviation of 1.3 meV, which is four spacings of the lower half of the modes. The modes have Bose–Einstein statistics, and the structure is frozen at every temperature. Anharmonicity, the long free paths of sound waves, any electrons' heat and a film's interfaces are left out.", "known_error": "It usually reads low, and it failed its check on films. For about 55 bulk oxide glasses at room temperature, it gave a median 0.8 of the measured value, and 0.65 to 1.1 for eight in ten. About a quarter of those were measured as diffusivities, which we multiplied by our own heat capacities. For 19 oxide and nitride films the median was 0.8 too, but that range was 0.5 to 1.6, and it predicted the changes between one laboratory's films no better than assuming none. In–Zn and In–Ga–Zn oxides read 0.45 to 0.75, and no oxide of Hf or Zr could be checked. Other temperatures are nearly unchecked, and the cold values can be much lower still, as Si₃N₄'s was at 100 K.", "cautions": ["Some of these results are doubtful; see the notes after them."], "at_300_k_w_per_m_k": 1.05, "along_x_y_and_z_at_300_k_w_per_m_k": [1.05, 1.02, 1.09], "by_temperature_w_per_m_k": {"100 K": 0.484, "150 K": 0.697, "200 K": 0.855, "250 K": 0.97, "300 K": 1.05, "400 K": 1.16, "500 K": 1.22, "600 K": 1.26}, "notes_on_the_results": {"cautions": ["In this cell, some interpolated modes away from Γ are imaginary, and are left out.", "In this cell, halving or doubling the Gaussian changes the value at 100 K by 11%."]}}, "dielectric_response": {"method": "Perturbation theory in r²SCAN+rVV10 by our DFT code, on a shifted 2×2×2 mesh, with the ions' part from the harmonic modes at Γ. One soft mode can dominate that part in a cell.", "known_error": "These weren't themselves checked against measurements. In 356 oxide cells both constants were a median 2% above those of a method in VASP, whose static constant erred by about 25% against measured oxides. That one was 1.6 to 1.8 times too high for five of nine films with much La or Zr, and only 0.4 to 0.6 of the four highest measured constants, those of Nb₂O₅, SrTa₂O₆, LaLuO₃ and a bismuth borate.", "electronic_dielectric_constant": 3.99, "static_dielectric_constant": 17.4, "mean_born_charges_e": {"Al": 2.91, "O": -2.35, "Zr": 5.04}}, "run_times": ["r²SCAN+rVV10 relaxation, perturbation theory with a field and Allen–Feldman sums in our DFT code (96 atoms): 422 s on 16 vCPUs (AMD EPYC)."]}